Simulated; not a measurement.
{"formula": "Ag2HgCl4", "space_group": "I-4", "property": "spin–orbit splittings at the band edges", "method": {"name": "r²SCAN with spin–orbit coupling", "program": "dft", "known_error": "In our tests on 11 semiconductors with no atom heavier than tellurium, r²SCAN's split-off energies were typically 5% under the measured ones (in Carrier and Wei, arXiv:cond-mat/0403409), while its gaps are usually too narrow, and its spin splittings have had only one test against measurement (Sakano et al., arXiv:1205.3005)."}, "notes": ["The bands, and so the gap, were made self-consistent with spin–orbit coupling, with no atom moved.", "Coordinates of k are in the reciprocal axes of the conventional cell.", "The remaining notes are on the crystal's structure and ground state.", "r²SCAN+rVV10 puts Cu's and Ag's filled d levels too high, so such a compound's gap is typically 1 to 2 eV too narrow, and can close."], "caution": "Some of these results are doubtful; see the notes after them.", "structure": {"cell": {"a": 6.564, "c": 7.774}, "sites": [["Ag", "2a", 0, 0, 0], ["Ag", "2c", 0, 0.5, 0.25], ["Hg", "2b", 0, 0, 0.5], ["Cl", "8g", 0.2302, 0.2608, 0.6424]], "relaxed_in": "r²SCAN+rVV10", "starting_structure": "a calculated one from the Open Quantum Materials Database"}, "values": {"r²SCAN_gap_without_the_coupling_eV": 1.09, "r²SCAN_gap_with_the_coupling_eV": 1.07, "valence_top_at": "zone-boundary point k = (0, 0, 1)", "conduction_bottom_at": "Γ", "valence_spin_splitting_meV": 0, "valence_spin_splitting_coefficient_α_eV_Å": "under 0.05", "conduction_spin_splitting_meV": 0, "conduction_spin_splitting_coefficient_α_eV_Å": 0.09}, "ground_state": {"method": "r²SCAN+rVV10", "program": "dft", "energy_above_hull_meV_per_atom": 71, "magnetic_order": "none"}, "notes_on_the_results": {"notes": ["r²SCAN's gap with the coupling, 1.07 eV, is well under HSE06's with spin–orbit coupling, 2.05, which can make the spin splittings many times too large.", "Without the coupling, neither edge is a threefold level that lies clear of the other bands, so no split-off energy is given.", "Spins at the valence edge: the band's two branches lie within 1 meV of each other. Near the zone-boundary point k = (0, 0, 1) they have no splitting that is linear in k, or one with a coefficient under 0.05 eV Å. The fit gives about 0.040, which is too small to be resolved here.", "Spins at the conduction edge: the band's two branches lie within 1 meV of each other. Near Γ they part by 2αk, with a linear coefficient α of 0.09 eV Å across [0 0 1] and next to nothing along it. The spins turn the opposite way to k as k goes round the point, in Dresselhaus's pattern. Their component along any one axis makes up at most 50% of their squared length, with each direction of k weighted by its splitting squared. Rashba's pattern makes up 0% of the spins' squared length, with the same weights.", "The remaining notes are on the crystal's structure and ground state.", "The crystal's relaxation moved far from the starting structure."]}, "run_times": {"this_property": ["r²SCAN single point, 2 runs (7 atoms): 7 s (4×4×4 k-mesh) and 17 s (6×6×6 k-mesh) on 4 vCPUs (Intel Xeon).", "r²SCAN single point with band energies, 3 runs (7 atoms, 4×4×4 k-mesh): from 7 s (bands at 12 k-points) to 16 s (bands at 75 k-points) on 4 vCPUs (Intel Xeon), summing to 30 s.", "r²SCAN+SOC single point with band energies (7 atoms, 4×4×4 k-mesh, with a search for the band edges over many further k-points): 17 s on 16 vCPUs (Intel Xeon).", "Together these used 8.1 vCPU-minutes."]}}